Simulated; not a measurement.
{"formula": "KBS2O8", "space_group": "P4/ncc", "property": "band gap under pressure", "method": {"name": "r²SCAN, from cells of slightly less and more volume with the shape and atoms relaxed, at 0 K", "program": "dft", "known_error": "In our tests of r²SCAN on nine mostly stiff crystals without moments, the gap's dE/d ln V was on average 1.0 eV from the measured one and its dE/dP 7 meV per GPa, though a soft crystal's error per GPa can be many times that."}, "notes": ["The remaining notes are on the crystal's structure and ground state.", "The gap in r²SCAN is typically 20 to 30% too narrow, by our tests."], "values": {"gap_slope_with_pressure_meV_per_GPa": 115, "gap_slope_with_log_volume_eV": -2.94, "least_direct_gap_slope_with_log_volume_eV": -2.94, "hydrostatic_bulk_modulus_GPa": 25.5}, "structure": {"origin_choice": 2, "cell": {"a": 9.002, "c": 7.438}, "sites": [["K", "4c", 0.25, 0.25, 0.0654], ["B", "4b", 0.75, 0.25, 0], ["S", "8f", 0.0944, 0.9056, 0.25], ["O", "16g", 0.049, 0.1217, 0.8257], ["O", "16g", 0.118, 0.7188, 0.8905]], "relaxed_in": "r²SCAN", "starting_structure": "a calculated one from the Materials Project"}, "ground_state": {"method": "r²SCAN", "program": "dft", "energy_above_hull_meV_per_atom": 0, "band_gap_eV": 7.29, "magnetic_order": "none"}, "notes_on_the_results": {"notes": ["With 2% less and more volume (steps of 0.02 in ln V), and the shape and atoms relaxed, the pressure changes by +0.54 and −0.48 GPa, which is a bulk modulus of 25.5 GPa. Each 1% of volume changes a by 0.42% and c by 0.17%.", "The r²SCAN gap changes by +59 meV when squeezed and by −58 meV when stretched, so dE/d ln V is −2.94 eV and dE/dP is 115.1 meV per GPa.", "The gap stays direct, so the least direct gap has nearly the same slope."]}, "run_times": {"this_property": ["r²SCAN relaxation in a fixed cell, 5 runs (48 atoms, 72 k-points): from 15 s (2 steps) to 44 s (6 steps) on 16 vCPUs (AMD EPYC), summing to 2.3 min.", "r²SCAN single point with band energies, 3 runs (48 atoms, 3×3×3 k-mesh, bands at 25 k-points): 10 to 17 s each on 16 vCPUs (AMD EPYC), summing to 41 s.", "Together these used 47 vCPU-minutes."]}}